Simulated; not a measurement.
{"material": "amorphous SiO₂/largely crystalline HfO₂ with an oxide layer of Zr, at 10.9×10¹⁴ cations/cm²", "family": "thinner and thicker dipole layers between amorphous silica and largely crystalline hafnia", "design": {"dopant": "Zr", "codopant": null, "share": 50, "cations": 12}, "added_cations_1e14_per_cm2": {"Zr": 10.88}, "method": "Learned potentials made this structure. NEP89 quenched the two films, and PET-MAD relaxed them, and then, with every mass set to 25 u, melted the middle of the stack at 5000 K, held it at 3200 K for 4.5 ps, cooled it to 1400 K in 9 ps and then to 100 K, and relaxed it. r²SCAN at 500 eV (PAW, Γ point, dipole correction) then relaxed it for up to 12 steps, towards 0.12 eV/Å. Atoms tagged 0 stayed where the potentials put them, and those tagged 2 moved as one body. The undoped stacks' and crystalline oxides' values were calculated beforehand in the DFT code, with the same PAW files. A threshold shift is the vacuum step of a blank, which is the same stack with a layer of HfO₂, less this stack's. The blank's layer has as many cations as this one. What HSE06 adds to the blank is taken from a blank with eight. No cell was tested for whether bonds still join the silica to the hafnia.", "check_against_measurements": "At this dose the method failed its check. With La, Al and Y, mean shifts from the blank were 0.37 V off, where predicting no shift gives 0.29, though the three came out in the measured order. From the stack with no layer, which wasn't the check's zero, they were 0.20 V off. The measured values were interpolated or scaled from other doses, and the other elements and quantities are unchecked at this one. No measured shift was compared for Zr.", "limits": "There is no silicon channel, gate metal or fixed charge, and the layer was put at the interface by hand. The potentials have no explicit long-range electrostatics. PET-MAD's energies favour large dipoles more than r²SCAN's do, so it probably exaggerates differences between layers. The slab's free faces can set its gap. The melt's height is fixed by an assumed volume for each oxide, which the added thickness mostly repeats.", "note": "This is one small glass. Its step scatters from glass to glass by 0.6 to 1.2 V, depending on the layer, so only the mean of many is a prediction. A state's shares are as the DFT code divides it among the atoms, and another division would give other shares.", "zero_of_the_shifts": "The blank only adds HfO₂ to HfO₂, which should shift nothing, yet its vacuum step lies 0.41 ± 0.05 V from that of the stack with no layer, for an unknown cause. So the zero of these shifts is unsure by about that much, and those from the blank were mostly more negative than the measured ones. This layer's mean shift is negative from the blank and positive from the stack with no layer, so the calculation doesn't show which way it moves a threshold.", "threshold_shift_of_all_cells_V": {"mean": -0.118, "standard_error": 0.066, "cells": 128, "mean_from_the_stack_with_no_layer": 0.292}, "r2SCAN": {"vacuum_step_hafnia_less_silica_eV": -1.862, "slab_gap_eV": 3.89, "highest_filled_state_shares": {"O": 0.95, "Si": 0.02, "Hf": 0.0, "Zr": 0.02}, "lowest_empty_state_shares": {"O": 0.4, "Si": 0.0, "Hf": 0.48, "Zr": 0.12}, "threshold_shift_V": 0.107, "largest_force_left_eV_per_angstrom": 0.399, "dopants": {"Zr": {"effective_coordination_number": 4.91, "oxygen_bond_angstrom": 2.061, "share_of_its_oxygens_on_Si": 0.32, "share_of_its_oxygens_on_Hf": 0.5}}, "Si_O_Si_bridges": 40, "oxygens_on_one_Si": 15, "O_O_bonds": 0}, "structure_from_the_learned_potentials": {"cell_angstrom": [10.5, 10.5, 31.0], "elements": "O O O O O O O O O Si O O Si Si O Si Si Si O O O O O O O Si O O O O O Si O O O O O O O O O O Si Si Si O Si O O O Si O O O Si Si O O Si Si Si O Si O Si Si O O Si O Si Si O Hf O O Hf Hf Hf O O Hf Hf O O O O Hf O O O O Hf Hf Hf Hf Hf O O O O Hf Hf O O O Hf O Hf O O O Hf Hf O O Hf O O Hf O Hf O O O Hf Hf O O O O O O Hf O O O O O O O O O O O Zr O Zr O O O O Zr O O Zr Zr Zr Zr O Zr O O Zr O O O O O Zr O O O Zr Zr O O O O O", "tags": "011011101101010001010010001001110010000111001101111111010001000001001111211122121221111211221111112221122222122211212222221212211111221222121111111111111111111111111111111111111111", "positions_angstrom": [[2.528, 2.356, 7.993], [4.763, 9.644, 12.535], [10.012, 0.129, 10.845], [9.384, 2.866, 5.72], [2.236, 0.262, 11.432], [5.114, 4.382, 12.297], [8.405, 9.874, 16.033], [5.701, 1.542, 8.378], [4.84, 10.086, 10.01], [2.93, 6.952, 9.886], [9.777, 0.232, 5.99], [6.623, 5.29, 14.86], [1.121, 2.605, 8.767], [9.992, 9.583, 16.107], [4.651, 5.591, 5.45], [5.046, 5.304, 8.604], [5.757, 1.38, 6.765], [8.931, 9.86, 9.95], [10.267, 6.33, 7.805], [7.156, 8.672, 13.204], [6.161, 8.542, 8.107], [0.676, 4.146, 8.61], [3.266, 8.199, 10.891], [8.3, 8.687, 6.438], [2.06, 7.514, 8.591], [2.782, 2.344, 6.374], [2.363, 5.82, 10.905], [6.246, 7.569, 5.665], [6.214, 5.723, 7.572], [1.354, 4.179, 13.873], [9.982, 8.22, 21.131], [8.554, 5.044, 11.387], [2.756, 3.814, 5.686], [6.211, 10.37, 6.291], [7.472, 0.09, 9.726], [10.495, 1.789, 7.925], [9.468, 9.701, 8.444], [2.093, 6.323, 6.281], [4.251, 1.66, 6.152], [5.997, 7.904, 11.057], [0.947, 2.194, 10.278], [8.562, 8.531, 10.823], [6.706, 8.83, 6.611], [8.045, 3.649, 6.306], [4.704, 8.848, 11.07], [3.74, 4.742, 14.39], [3.29, 5.213, 6.269], [9.841, 4.55, 12.202], [0.492, 1.603, 12.814], [4.438, 6.564, 9.418], [5.907, 3.575, 11.08], [5.521, 4.173, 9.631], [4.325, 6.051, 16.731], [7.484, 3.84, 11.33], [1.117, 7.121, 7.319], [5.699, 9.105, 13.838], [1.428, 1.684, 5.725], [7.371, 4.934, 5.478], [9.78, 4.975, 8.572], [0.794, 0.998, 11.364], [6.162, 5.963, 5.967], [6.855, 2.518, 6.33], [9.676, 9.382, 6.873], [8.59, 4.231, 7.746], [10.389, 1.69, 6.294], [7.45, 7.875, 11.793], [3.717, 4.89, 7.799], [0.492, 8.458, 6.628], [10.243, 4.515, 13.755], [9.115, 5.437, 9.943], [6.059, 10.4, 8.995], [0.21, 6.502, 15.698], [3.542, 9.22, 25.55], [5.665, 9.499, 18.507], [2.944, 2.946, 11.696], [9.568, 3.318, 14.574], [1.793, 2.819, 25.12], [1.794, 8.068, 25.117], [3.682, 6.118, 18.896], [7.045, 6.779, 25.486], [2.015, 6.313, 20.145], [3.542, 5.404, 24.019], [5.294, 8.067, 25.118], [7.18, 5.428, 21.865], [2.725, 7.896, 17.87], [9.454, 5.654, 19.647], [7.608, 9.385, 18.937], [0.047, 0.155, 24.019], [10.354, 0.51, 21.879], [10.386, 3.091, 21.276], [0.041, 3.97, 25.543], [5.292, 9.535, 23.73], [0.877, 4.545, 20.082], [5.376, 1.08, 21.394], [5.216, 7.743, 21.365], [1.649, 1.63, 21.336], [8.732, 2.079, 21.554], [2.337, 4.746, 18.082], [0.044, 6.78, 25.486], [3.545, 1.53, 25.492], [1.794, 4.284, 23.728], [2.116, 9.768, 18.455], [10.195, 1.501, 18.379], [8.796, 9.538, 23.726], [1.796, 1.557, 23.538], [8.797, 6.809, 23.532], [8.793, 2.817, 25.113], [0.044, 9.222, 25.544], [5.902, 2.958, 18.022], [7.041, 3.968, 25.539], [5.29, 1.556, 23.532], [7.045, 1.528, 25.483], [8.85, 6.513, 21.352], [1.577, 7.687, 21.495], [5.293, 6.806, 23.534], [10.299, 5.393, 16.772], [5.292, 2.818, 25.113], [8.793, 4.287, 23.725], [8.799, 1.559, 23.53], [0.043, 5.403, 24.018], [1.796, 6.806, 23.534], [7.044, 0.152, 24.017], [3.442, 8.149, 22.014], [3.544, 3.971, 25.545], [4.551, 5.804, 21.005], [7.042, 5.404, 24.018], [3.544, 0.153, 24.023], [0.181, 5.72, 21.907], [5.23, 2.237, 19.825], [5.331, 8.481, 16.82], [7.591, 3.164, 16.962], [7.35, 8.008, 21.343], [1.796, 9.532, 23.726], [8.795, 8.07, 25.114], [2.34, 3.402, 20.817], [3.543, 6.779, 25.49], [0.044, 1.529, 25.489], [5.291, 4.285, 23.723], [3.881, 0.124, 18.044], [7.044, 9.22, 25.543], [7.31, 0.274, 21.896], [6.817, 2.736, 21.776], [7.368, 3.885, 19.362], [1.408, 1.123, 19.339], [4.63, 3.115, 16.343], [2.693, 4.313, 16.143], [10.369, 3.446, 18.61], [6.185, 6.695, 16.184], [9.635, 1.642, 16.472], [5.762, 10.323, 14.879], [10.031, 6.037, 14.294], [7.534, 6.25, 17.468], [5.932, 4.274, 20.718], [0.233, 10.021, 17.574], [2.047, 2.382, 16.011], [5.579, 3.773, 14.318], [0.492, 1.848, 14.774], [8.756, 4.734, 17.923], [4.227, 0.859, 15.888], [3.441, 0.754, 21.886], [3.872, 1.24, 12.084], [5.069, 7.642, 19.309], [8.805, 1.105, 19.755], [2.899, 4.642, 12.48], [5.314, 9.786, 20.532], [2.962, 9.806, 15.705], [0.26, 10.353, 14.926], [6.803, 2.221, 14.384], [6.088, 0.969, 17.22], [3.36, 7.877, 15.947], [1.862, 6.448, 15.544], [7.868, 6.35, 12.06], [10.256, 7.988, 16.049], [8.494, 9.566, 20.668], [7.65, 1.281, 15.871], [5.541, 2.027, 11.261], [4.958, 7.783, 14.439], [1.82, 9.186, 20.238], [3.981, 1.686, 14.016], [5.024, 4.608, 18.802]]}, "structure_after_r2SCAN": {"cell_angstrom": [10.5, 10.5, 31.0], "elements": "O O O O O O O O O Si O O Si Si O Si Si Si O O O O O O O Si O O O O O Si O O O O O O O O O O Si Si Si O Si O O O Si O O O Si Si O O Si Si Si O Si O Si Si O O Si O Si Si O Hf O O Hf Hf Hf O O Hf Hf O O O O Hf O O O O Hf Hf Hf Hf Hf O O O O Hf Hf O O O Hf O Hf O O O Hf Hf O O Hf O O Hf O Hf O O O Hf Hf O O O O O O Hf O O O O O O O O O O O Zr O Zr O O O O Zr O O Zr Zr Zr Zr O Zr O O Zr O O O O O Zr O O O Zr Zr O O O O O", "tags": "011011101101010001010010001001110010000111001101111111010001000001001111211122121221111211221111112221122222122211212222221212211111221222121111111111111111111111111111111111111111", "positions_angstrom": [[2.528, 2.356, 7.993], [4.758, 9.747, 12.487], [10.002, 0.214, 10.868], [9.384, 2.866, 5.72], [2.202, 0.361, 11.62], [5.121, 4.535, 12.308], [8.811, 10.494, 15.942], [5.701, 1.542, 8.378], [4.8, 10.14, 9.926], [2.943, 6.991, 9.881], [9.777, 0.232, 5.99], [6.801, 5.665, 14.869], [1.121, 2.605, 8.767], [10.362, 10.037, 16.133], [4.651, 5.591, 5.45], [5.046, 5.304, 8.604], [5.757, 1.38, 6.765], [8.95, 9.918, 9.95], [10.267, 6.33, 7.805], [7.208, 8.801, 13.11], [6.161, 8.542, 8.107], [0.676, 4.146, 8.61], [3.261, 8.259, 10.869], [8.3, 8.687, 6.438], [2.06, 7.514, 8.591], [2.782, 2.344, 6.374], [2.356, 5.883, 10.911], [6.246, 7.569, 5.665], [6.214, 5.723, 7.572], [1.337, 4.346, 13.837], [10.422, 8.737, 21.128], [8.502, 5.117, 11.387], [2.756, 3.814, 5.686], [6.211, 10.37, 6.291], [7.469, 0.109, 9.723], [10.495, 1.789, 7.925], [9.468, 9.701, 8.444], [2.093, 6.323, 6.281], [4.251, 1.66, 6.152], [5.987, 8.037, 10.999], [1.001, 2.214, 10.286], [8.606, 8.559, 10.784], [6.706, 8.83, 6.611], [8.045, 3.649, 6.306], [4.677, 8.958, 11.025], [3.781, 5.009, 14.437], [3.29, 5.213, 6.269], [9.774, 4.796, 12.286], [0.407, 1.809, 12.848], [4.442, 6.567, 9.424], [5.883, 3.627, 11.131], [5.52, 4.183, 9.654], [4.62, 6.465, 16.808], [7.47, 3.874, 11.392], [1.117, 7.121, 7.319], [5.782, 9.283, 13.743], [1.428, 1.684, 5.725], [7.371, 4.934, 5.478], [9.78, 4.975, 8.572], [0.757, 1.109, 11.453], [6.162, 5.963, 5.967], [6.855, 2.518, 6.33], [9.676, 9.382, 6.873], [8.59, 4.231, 7.746], [10.389, 1.69, 6.294], [7.44, 7.962, 11.716], [3.717, 4.89, 7.799], [0.492, 8.458, 6.628], [10.248, 4.776, 13.812], [9.102, 5.42, 9.943], [6.065, 10.406, 8.969], [0.45, 6.901, 15.693], [3.979, 9.754, 25.571], [6.125, 9.927, 18.506], [2.925, 3.066, 11.818], [9.571, 3.535, 14.602], [2.23, 3.354, 25.14], [2.231, 8.603, 25.138], [4.074, 6.604, 19.016], [7.482, 7.313, 25.507], [2.441, 6.823, 20.279], [3.979, 5.939, 24.04], [5.73, 8.602, 25.139], [7.586, 5.955, 21.876], [3.119, 8.305, 17.978], [9.843, 6.175, 19.692], [8.07, 9.847, 18.926], [0.484, 0.689, 24.04], [10.796, 1.003, 21.896], [10.83, 3.582, 21.366], [0.478, 4.504, 25.564], [5.729, 10.069, 23.751], [1.28, 5.058, 20.17], [5.817, 1.551, 21.412], [5.669, 8.238, 21.4], [2.089, 2.118, 21.342], [9.161, 2.576, 21.562], [2.643, 5.253, 18.284], [0.481, 7.315, 25.507], [3.982, 2.064, 25.513], [2.231, 4.818, 23.749], [2.563, 10.254, 18.393], [10.68, 2.005, 18.38], [9.232, 10.073, 23.747], [2.232, 2.091, 23.559], [9.234, 7.344, 23.553], [9.23, 3.352, 25.133], [0.481, 9.756, 25.565], [6.245, 3.401, 18.038], [7.477, 4.502, 25.56], [5.727, 2.09, 23.553], [7.481, 2.063, 25.504], [9.27, 7.043, 21.392], [2.026, 8.277, 21.521], [5.73, 7.341, 23.555], [10.638, 5.812, 16.826], [5.728, 3.352, 25.134], [9.23, 4.821, 23.746], [9.236, 2.093, 23.551], [0.48, 5.938, 24.038], [2.233, 7.34, 23.555], [7.48, 0.686, 24.038], [3.907, 8.698, 22.04], [3.98, 4.505, 25.566], [4.962, 6.296, 21.064], [7.479, 5.938, 24.038], [3.98, 0.687, 24.044], [0.572, 6.214, 21.95], [5.643, 2.692, 19.849], [5.745, 8.91, 16.808], [7.951, 3.667, 17.002], [7.793, 8.542, 21.371], [2.233, 10.067, 23.747], [9.232, 8.605, 25.135], [2.765, 3.892, 20.857], [3.98, 7.313, 25.51], [0.481, 2.063, 25.51], [5.728, 4.819, 23.744], [4.386, 0.58, 18.073], [7.481, 9.754, 25.564], [7.772, 0.789, 21.905], [7.239, 3.231, 21.803], [7.749, 4.341, 19.406], [1.894, 1.604, 19.32], [4.853, 3.542, 16.449], [2.965, 4.726, 16.378], [10.729, 3.932, 18.728], [6.481, 7.085, 16.235], [10.077, 2.131, 16.513], [5.875, 10.566, 14.676], [10.196, 6.317, 14.361], [7.87, 6.679, 17.477], [6.331, 4.754, 20.757], [0.595, 10.43, 17.617], [2.131, 2.963, 16.236], [5.658, 4.224, 14.361], [0.827, 2.252, 14.787], [9.121, 5.204, 18.027], [4.692, 1.174, 15.897], [3.883, 1.255, 21.912], [3.802, 1.364, 12.287], [5.511, 8.1, 19.342], [9.289, 1.596, 19.764], [2.916, 4.8, 12.517], [5.786, 10.268, 20.534], [3.267, 10.173, 15.994], [0.783, 10.767, 15.029], [6.673, 2.547, 14.586], [6.553, 1.434, 17.165], [3.613, 8.232, 16.017], [2.104, 6.866, 15.548], [7.75, 6.414, 11.986], [10.468, 8.411, 15.998], [8.951, 10.082, 20.649], [8.1, 1.924, 15.814], [5.476, 2.1, 11.395], [5.085, 8.02, 14.485], [2.302, 9.693, 20.208], [3.777, 1.861, 14.213], [5.403, 5.062, 18.848]]}, "run_times": ["melt and quench of 2 cells with the learned potential PET-MAD, 64 runs (180 atoms): 3,702 to 5,894 s each on 4 vCPUs (AMD EPYC, Intel Xeon).", "r²SCAN relaxation, 128 runs (180 atoms): 91 to 1,520 s each on 16 vCPUs (AMD EPYC, Intel Xeon).", "HSE06 single point, 4 runs (180 atoms): 464 to 622 s each on 16 vCPUs (AMD EPYC)."]}